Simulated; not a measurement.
{"formula": "FeTe2", "space_group": "C2/m", "property": "magnetic ground state among collinear orders", "method": {"name": "r²SCAN", "program": "dft", "known_error": "On metals of V to Ni other than oxides and halides in our tests, it told rightly whether a magnet has a net moment or is an antiferromagnet in 82 of 96, made strong magnets' net moments 14% too large on average, and gave moments to 13 of 22 that have no magnetic order. Its competing phases and elements may have used any of our builds. Put on one zero, their energies agreed within 0.13 meV per atom in nine of ten, but about one magnetic run in fifty ended in another state."}, "notes": ["The moments are spins alone, and a site's is that within a sphere whose radius is about 0.4 of its atom's shortest bond.", "A label such as Fe1 counts that element's sites, in the structure's order.", "The values with spin–orbit coupling rest on a further run, with no atom moved and the spins started along c. All the others leave it out.", "Plain r²SCAN's moments in the antiferromagnetic metals that we tested were about right where the measured ones are large, but 1 to 2 μB too high where those are about 2 μB or less. Plain r²SCAN also gives moments, small or large, to many metals that have no magnetic order."], "caution": "Some of these results are doubtful; see the notes after them.", "values": {"magnetic_order": "antiferromagnetic", "kind_of_order_is_decided_in_this_method": true, "net_moment_μB_per_formula_unit": 0.0, "site_moments_μB": {"Fe1": [3.14, -3.14], "Fe2": [3.08, -3.08]}, "with_spin_orbit": {"sizes_of_spin_moments_μB": {"Fe": 3.1}}, "without_it_on_the_same_k_points": {"sizes_of_spin_moments_μB": {"Fe": 3.1}}, "list_of_orders": [{"order": "the ground state's order (spins opposed in none of the Fe1–Fe1 pairs at 3.93 Å, all of the Fe2–Fe2 pairs at 4.36 Å, all of the Fe1–Fe2 pairs at 4.69 Å and all at 4.74 Å)", "energy_meV_per_magnetic_atom": -119}, {"order": "spins opposed in none of the Fe1–Fe1 pairs at 3.93 Å, none of the Fe2–Fe2 pairs at 4.36 Å, all of the Fe1–Fe2 pairs at 4.69 Å and all at 4.74 Å", "energy_meV_per_magnetic_atom": -83}, {"order": "spins opposed in all of the Fe1–Fe1 pairs at 3.93 Å, half of the Fe2–Fe2 pairs at 4.36 Å, half of the Fe1–Fe2 pairs at 4.69 Å and half at 4.74 Å", "energy_meV_per_magnetic_atom": -50}, {"order": "parallel spins", "energy_meV_per_magnetic_atom": 0}]}, "structure": {"cell": {"a": 20.41, "b": 3.938, "c": 5.691, "beta": 93.84}, "sites": [["Fe", "2a", 0, 0, 0], ["Fe", "4i", 0.3424, 0, 0.4557], ["Te", "4i", 0.1207, 0, 0.8375], ["Te", "4i", 0.2086, 0, 0.2816], ["Te", "4i", 0.4571, 0, 0.691]], "relaxed_in": "r²SCAN", "starting_structure": "a calculated one from the Alexandria database"}, "ground_state": {"method": "r²SCAN", "program": "dft", "energy_above_hull_meV_per_atom": 55}, "notes_on_the_results": {"notes": ["By their coarse meshes of k-points, the list's energies can be several meV off.", "Another structure of this formula, one from the Materials Project in space group Pnnm, lies 30 meV per atom below the crystal.", "Spins are parallel out to 3.94 Å, and opposed in all of the Fe2–Fe2 pairs at 4.31 Å and in all of the Fe1–Fe2 pairs at 4.70 Å. The spins form alternating (100) layers, 3.2 to 3.8 Å apart.", "This is the lowest state found from 21 collinear starts. The list's distances and energies, per Fe, are from rougher runs with fewer k-points, on one structure close to the final one. With the two compared states relaxed and with the full k-points, this state lies 86 meV per Fe below parallel spins. The list leaves out further states, from −40 up."]}}